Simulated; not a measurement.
{"formula": "Pd2Si", "space_group": "P-62m", "property": "vacancy", "of": {"defect": "Pd vacancy", "site": ["Pd", "3f", 0.3937, 0, 0], "charge": 0}, "method": {"name": "r²SCAN supercell, relaxed in a fixed cell", "program": "dft", "known_error": "In 25 pure metals the vacancy's energy was 0.3 eV from the measured one on average and up to 1.1 eV off; no alloy or metallic compound was checked, and of magnetic compounds only two oxides, whose O vacancies were 0.3 and 0.9 eV too high."}, "notes": ["It is in a supercell of 54 atoms that repeats every 9.5 Å.", "In the compound the chemical potential of Pd is at most its element's, and wherever it is lower, the vacancy costs less by as much.", "An element's sites are numbered in the order in which the structure lists them."], "values": {"formation_energy_with_its_atom_put_in_its_element_eV": 1.56, "the_same_with_no_atom_moved_eV": 1.72, "element_as": "fcc Pd (space group Fm-3m, ferromagnetic in r²SCAN, unlike the real metal; the moments lower it by about 10 meV per atom)", "change_of_net_moment_muB": 0.0}, "structure": {"cell": {"a": 6.464, "c": 3.509}, "sites": [["Pd", "3f", 0.3937, 0, 0], ["Pd", "3g", 0.7354, 0, 0.5], ["Si", "1a", 0, 0, 0], ["Si", "2d", "1/3", "2/3", 0.5]], "relaxed_in": "r²SCAN", "starting_structure": "a measured one from the Crystallography Open Database"}, "ground_state": {"method": "r²SCAN", "program": "dft", "energy_above_hull_meV_per_atom": 0, "magnetic_order": "none"}, "notes_on_the_results": {"notes": ["Of the sites that DFT relaxed, the cheapest is Pd1.", "Relaxing moves the nearest atoms: 5 Si by 0.05 Å outwards on average; 6 Pd by 0.05 Å inwards on average.", "A learned potential (PET-OMat) gave DFT its first guesses, and found no other low minimum by pushing the atoms around this vacancy. Also relaxed: Pd2, 0.05 eV higher (its largest move is Pd's 0.26 Å)."]}, "run_times": {"this_property": ["The learned potential PET-OMat, relaxations of a supercell with a vacancy (53 atoms, 2 defect positions): 51 s on 16 vCPUs (AMD EPYC).", "r²SCAN relaxation in a fixed cell, 3 runs (3×3×3 k-mesh): from 3.4 min (53 atoms, 6 steps) to 6.2 min (54 atoms, 4 steps) on 16 vCPUs, summing to 15 min.", "r²SCAN single point, 9 runs: from 50 s (53 atoms, 3×3×3 k-mesh) to 19 min (54 atoms, 243 k-points) on 16 vCPUs, summing to 46 min.", "r²SCAN single point, 2 runs (9 atoms): 10 s (162 k-points) and 30 s (1,458 k-points) on 4 vCPUs (Intel Xeon).", "Together these used 17 vCPU-hours.", "Its runs, timed or not, include those on the perfect crystal, but not any shared ones behind its element's energy."]}}